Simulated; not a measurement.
{"formula": "VWMo", "space_group": "I4mm", "property": "relaxed structure and formation energy", "method": {"name": "r²SCAN", "program": "dft", "known_error": "On alloys and other crystals with few anions or none in our tests, it missed measured formation enthalpies by 0.05 eV per atom and volumes by 1.5% on average. Its competing phases and elements may have used one too. Put on one zero, their energies agreed within 0.13 meV per atom in nine of ten, but about one magnetic run in fifty ended in another state."}, "notes": ["A learned potential took the relaxation's first steps, and DFT finished it. No distortion of lower symmetry was looked for, except any that an order of spins or orbitals brings, so the crystal may be unstable against one.", "The values with spin–orbit coupling rest on a further run, with no atom moved. All the others leave it out.", "The hull is built from a list of measured and predicted phases of these elements, in the same method. Most of those were relaxed by a learned potential and then loosely by DFT, which in a few left the potential's cell as it was.", "In our tests the cohesive energies of 22 transition metals missed by 0.4 eV per atom on average, and a compound carries its elements' errors in proportion.", "The states at the Fermi level are averaged over about 0.1 eV.", "The formation energy is relative to bcc V, bcc W and bcc Mo.", "Our list of phases has no other structure of this formula, so none was compared."], "values": {"formation_energy_eV_per_atom": -0.117, "energy_above_hull_meV_per_atom": 0, "cohesive_energy_eV_per_atom": 6.21, "band_gap_eV": 0.0, "states_at_fermi_level_per_eV_per_atom": 0.38, "unenhanced_sommerfeld_coefficient_mJ_per_K2_per_mol_of_atoms": 0.9, "density_g_per_cm3": 12.33, "volume_Å3_per_atom": 14.84, "magnetic_order": "none", "formation_energy_with_spin_orbit_eV_per_atom": -0.108, "band_gap_with_spin_orbit_eV": 0.0, "states_at_fermi_level_with_spin_orbit_per_eV_per_atom": 0.39, "dimensions_of_bonding": 3, "is_polar": true, "nearest_neighbours_Å": {"V–Mo": 2.67, "V–W": 2.68}, "neighbours": {"V": "5 Mo (4 at 2.67 and 1 at 3.12 Å), 5 W (4 at 2.68 and 1 at 3.09 Å) and 4 V at 3.10 Å", "W": "5 V (4 at 2.68 and 1 at 3.09 Å), 5 Mo (4 at 2.70 and 1 at 3.06 Å) and 4 W at 3.10 Å", "Mo": "5 V (4 at 2.67 and 1 at 3.12 Å), 5 W (4 at 2.70 and 1 at 3.06 Å) and 4 Mo at 3.10 Å"}, "lowest_mixture_of_other_formulas": [{"formula": "V2Mo3", "space_group": "R-3m", "share_of_atoms": 0.556, "formation_energy_eV_per_atom": -0.137, "structure_is_from": "Alexandria"}, {"formula": "VW3", "space_group": "Fm-3m", "share_of_atoms": 0.444, "formation_energy_eV_per_atom": -0.092, "structure_is_from": "the Materials Project"}], "energy_above_that_mixture_meV_per_atom": 0}, "structure": {"cell": {"a": 3.098, "c": 9.276}, "sites": [["V", "2a", 0, 0, 0], ["W", "2a", 0, 0, 0.3335], ["Mo", "2a", 0, 0, 0.6639]], "relaxed_in": "r²SCAN", "before_relaxation": {"source": "a calculated one from the Open Quantum Materials Database", "space_group": "I4mm", "cell": {"a": 3.106, "c": 9.316}, "sites": [["V", "2a", 0, 0, 0], ["W", "2a", 0, 0, 0.3338], ["Mo", "2a", 0, 0, 0.6636]]}}, "notes_on_the_results": {"notes": ["The relaxed crystal is itself among the listed phases, one from OQMD.", "No lower state came from starting with parallel or opposed spins."]}, "run_times": {"relaxation_and_ground_state": ["The learned potential PET-OMat, first guess at the structure, which DFT may not use (3 atoms): 8 s on 4 vCPUs (AMD EPYC).", "r²SCAN single point, 9 runs: from 6 s (3 atoms, 243 k-points, spin-polarised) to 30 s (6 atoms, 400 k-points, spin-polarised, light settings) on 4 vCPUs (AMD EPYC), summing to 2.0 min.", "r²SCAN relaxation (3 atoms, 800 k-points, 5 steps): 14 s on 4 vCPUs (AMD EPYC).", "r²SCAN relaxation (3 atoms, 4,500 k-points, 7 steps): 13 s on 16 vCPUs (AMD EPYC).", "r²SCAN single point with band energies (3 atoms, 972 k-points, bands at 387 k-points): 14 s on 4 vCPUs (AMD EPYC).", "r²SCAN single point with density of states (3 atoms, 3,087 k-points): 14 s on 4 vCPUs (AMD EPYC).", "r²SCAN+SOC single point with density of states (3 atoms, 3,087 k-points): 14 s on 16 vCPUs (AMD EPYC).", "Together these used 18 vCPU-minutes."]}}